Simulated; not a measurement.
{"formula": "HgIn4P4S", "space_group": "R3m", "property": "doping limits", "method": {"name": "r²SCAN+rVV10 supercells of the charged native defects, at one k-point, corrected for their size, and set against HSE06's band edges", "program": "VASP 6.6.1, with our DFT code for the band edges and the permittivity, and pydefect 0.10.1 for the correction", "known_error": "Where two crystals' limits differed by 0.75 eV or more, the one with the lower value had reached the higher measured carrier density in 26 of 26 p-type pairs, mostly against three oxides, and 36 of 47 n-type ones, and in wide gaps the limits can be too hopeful by 0.7 eV or more."}, "notes": ["A limit is the Fermi level at which the first of these native defects costs nothing, and says nothing of whether a dopant dissolves or is shallow.", "The remaining notes are on the crystal's structure and ground state.", "Without spin–orbit coupling, a narrow gap in r²SCAN+rVV10 of a compound of Sb, Te, Hg or Tl can be too wide as well as too narrow."], "caution": "Some of these results are doubtful; see the notes after them.", "structure": {"cell": {"a": 4.158, "c": 51.099}, "sites": [["Hg", "3a", 0, 0, 0], ["In", "3a", 0, 0, 0.1974], ["In", "3a", 0, 0, 0.3976], ["In", "3a", 0, 0, 0.5969], ["In", "3a", 0, 0, 0.7975], ["P", "3a", 0, 0, 0.0481], ["P", "3a", 0, 0, 0.2474], ["P", "3a", 0, 0, 0.4477], ["P", "3a", 0, 0, 0.8475], ["S", "3a", 0, 0, 0.6455]], "relaxed_in": "r²SCAN+rVV10", "starting_structure": "a calculated one, made by putting other elements into a structure from the Materials Project or the Crystallography Open Database and relaxing it with the learned potential PET-OMat"}, "values": {"host_band_gap_eV": 1.17, "p_type_limit_above_valence_band_eV": 1.13, "n_type_limit_below_conduction_band_eV": 0.04, "growth_for_these_limits": "the only one that competing phases leave"}, "ground_state": {"method": "r²SCAN+rVV10", "program": "our DFT code", "energy_above_hull_meV_per_atom": 26, "magnetic_order": "none"}, "notes_on_the_results": {"notes": ["The limits are from vacancies of Hg, In, P and S; interstitial Hg, In, P and S; the antisites S on P, S on Hg, S on In, P on Hg, P on In, Hg on S, Hg on P, In on S, In on Hg, P on S, Hg on In and In on P. Of the sites of In and P, only three each were calculated. Net charges are in brackets, with any spin. With its electrons paired, each is taken at its usual charges, or, if it has none, at growing charges of both signs, up to one that is too great for it, and beyond 4 only as far as its ions' full charges lead. Unpaired electrons are tried where one of those states has a level for them. A listed state needn't be the defect's stable one anywhere in the gap, and at a high charge may include carriers that the host traps beside it. The supercell has 70 atoms, and its images lie 11.0 Å apart. There, at one mean-value k-point, away from Γ, VASP relaxed 163 defect structures with PBEsol, and then, with r²SCAN+rVV10, each defect's best at each charge that it held. A relaxation stops, often at its first step in the second functional, once it is predicted to gain under 4 meV more in the first or 8 meV in the second, and that gain is counted. One that runs out of steps may have up to 50 meV left. The size correction (after Kumagai and Oba) uses a static permittivity of 13.1 to 15.1 by axis.", "Aligned by the mean electrostatic potential, HSE06's valence-band top lies 0.24 eV below r²SCAN+rVV10's, and its conduction-band bottom 0.16 eV above r²SCAN+rVV10's, whose gap is 0.77 eV with the supercell's settings. These values leave out spin–orbit coupling, which narrows the ground state's gap by 0.04 eV. The chemical potentials are bounded by the crystal's competing phases, calculated in our DFT code with r²SCAN+rVV10 at 0 K. Any lower form of its own formula is ignored. These energies put the crystal 26 meV per atom above its competing phases of other formulas, which is within the functional's error, so it is taken as level with them, which narrows the chemical potentials' range or fixes them.", "p-type limit: 1.13 eV, counted from the valence-band top into the gap. With the Fermi level there, In on Hg (+) costs nothing. This is with chemical potentials, counted from the elements at 0 K, of 0.00 eV for Hg, −0.71 eV for In, 0.00 eV for P and −0.82 eV for S, in equilibrium with elemental Hg, elemental P, solid InP from the Materials Project and solid In₂S₃ from the Materials Project.", "In that growth, with the Fermi level at the valence-band top, the formation energies, in the order in which the donors would pin it, are −1.13 eV for In on Hg (+), −0.67 eV for S on P (+), −0.31 eV for Hg on S (2+), −0.20 eV for P on In (2+), −0.17 eV for interstitial In (3+), −0.03 eV for interstitial Hg (2+), 0.06 eV for P on Hg (3+), 0.28 eV for the S vacancy (2+), 0.50 eV for Hg on P (3+), 0.57 eV for In on S (3+), 0.60 eV for interstitial In (2+, spin 1/2), 1.16 eV for the P vacancy (3+), 0.78 eV for P on Hg (2+, spin 1/2), 1.41 eV for interstitial P (3+), 0.99 eV for Hg on P (2+, spin 1/2), 1.01 eV for interstitial P (2+, spin 1/2), 1.18 eV for In on S (2+, spin 1/2), 0.71 eV for Hg on S (+, spin 1/2), 1.58 eV for the P vacancy (2+, spin 1/2), 0.83 eV for P on In (+, spin 1/2), 3.01 eV for S on In (3+), 1.02 eV for the S vacancy (+, spin 1/2), 2.62 eV for S on In (2+, spin 1/2), 1.34 eV for the P vacancy (+), 1.40 eV for interstitial P (+), 1.40 eV for P on Hg (+), 1.55 eV for Hg on P (+), 1.66 eV for interstitial In (+), 1.87 eV for In on S (+), 2.59 eV for S on Hg (+, spin 1/2) and 2.91 eV for S on In (+). Where a defect costs more at a greater charge, by these energies it never takes that charge with the Fermi level in the gap. In on Hg (+) has 3 S at 2.52 Å and 1 P at 2.52 Å, where Hg had 1 P at 2.46 Å and 3 S at 2.63 Å.", "n-type limit: 0.04 eV, counted from the conduction-band bottom into the gap. With the Fermi level there, P on S (−) costs nothing. By HSE06's edges that is too near the edge to tell whether n-type doping is hindered. This is in the same growth.", "In that growth, with the Fermi level at the conduction-band bottom, the formation energies, in the order in which the acceptors would pin it, are −0.04 eV for P on S (−), 0.28 eV for Hg on In (−), 0.93 eV for the Hg vacancy (2−), 1.98 eV for the In vacancy (3−), 1.44 eV for the S vacancy (2−), 2.50 eV for the S vacancy (3−, spin 1/2), 3.10 eV for the P vacancy (3−), 2.21 eV for the In vacancy (2−, spin 1/2), 4.82 eV for Hg on S (4−), 3.87 eV for In on S (3−), 3.88 eV for Hg on S (3−, spin 1/2), 2.73 eV for Hg on S (2−), 2.74 eV for the P vacancy (2−, spin 1/2), 2.84 eV for interstitial S (2−), 4.28 eV for Hg on P (3−), 1.47 eV for the S vacancy (−, spin 1/2), 4.55 eV for interstitial P (3−), 3.37 eV for In on S (2−, spin 1/2), 3.42 eV for In on P (2−), 3.51 eV for Hg on P (2−, spin 1/2), 1.78 eV for interstitial P (−), 1.88 eV for the P vacancy (−), 1.96 eV for the Hg vacancy (−, spin 1/2), 2.33 eV for Hg on S (−, spin 1/2), 2.67 eV for Hg on P (−), 2.72 eV for In on S (−), 3.00 eV for interstitial S (−, spin 1/2) and 3.30 eV for In on P (−, spin 1/2). Where a defect costs more at a greater charge, by these energies it never takes that charge with the Fermi level in the gap. P on S (−) has 3 Hg at 2.46 Å and 1 In at 2.47 Å, where S had 1 In at 2.48 Å and 3 Hg at 2.63 Å.", "S on Hg (4+), S on Hg (2+), S on Hg (3+), Hg on S (4+), Hg on S (3+), Hg on P (5+), Hg on P (4+), In on S (5+) and In on S (4+) are left out, since each doesn't hold that charge here, and takes electrons from the valence band or from distant atoms. Interstitial P (2−) and In on Hg (−) are left out, since each doesn't hold that charge here, and gives electrons to the conduction band or to distant atoms. Whether a defect holds a charge was tested only in PBEsol or r²SCAN, so a state that is left out might be held with the Fermi level between r²SCAN's band edge and HSE06's. The n-type limit lies beyond r²SCAN's own band edge, so such a state could pin the Fermi level sooner. A hole or an electron in a wide orbital that is made of a band's own states is taken to move with that band's edge from r²SCAN to HSE06. The formation energies above include that change, which is 0.16 eV for the S vacancy (3−, spin 1/2), 0.24 eV for the Hg vacancy (−, spin 1/2), 0.33 eV for Hg on S (4−) and 0.16 eV for Hg on S (3−, spin 1/2)."]}, "run_times": {"this_property": ["Our DFT code, r²SCAN single point, 2 runs (10 atoms): 12 s (49 k-points) and 19 s (196 k-points) on 4 vCPUs (AMD EPYC).", "Our DFT code, r²SCAN single point with band energies, 2 runs (10 atoms, 121 k-points): 11 s (bands at 3 k-points) and 28 s (bands at 72 k-points) on 4 vCPUs (AMD EPYC).", "Our DFT code, HSE06 single point with band energies (10 atoms, 100 k-points, bands at 1 k-point): 29 min on 16 vCPUs (AMD EPYC).", "Our DFT code, r²SCAN single point with band energies (10 atoms, 100 k-points, bands at 4 k-points): 9 s on 4 vCPUs (AMD EPYC).", "Our DFT code, r²SCAN DFPT Γ-point phonons, permittivity and Born charges with their ground state (10 atoms, 121 k-points, 800-point k-mesh for the density and further k-points of its own for the field's response): 1.8 min on 16 vCPUs (AMD EPYC).", "pydefect, finite-size charge corrections, 224 runs: 2 to 5 s each on 4 vCPUs (Intel Xeon), summing to 12 min.", "Its runs, timed or not, include those on the perfect crystal, and any on an element, but not those behind its hull of competing phases."]}}